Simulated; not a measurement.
{"material": "amorphous Hf₀.₅Sc₀.₅O₁.₀₇N₀.₄₆ on GaN", "family": "amorphous insulators on GaN and silicon carbide", "design": {"channel": "GaN", "host": "Sc", "guest": "Hf", "share": 0.5, "nitrogen": 0.3}, "what": "one cell of amorphous Hf₀.₅Sc₀.₅O₁.₀₇N₀.₄₆", "formula": "Hf21Sc21N19O45", "method": "Quenched from the melt with the learned potential PET-MAD, which also gave the vibrations, and relaxed with its cell in r²SCAN (our DFT code). The gap with vibrations is from one snapshot, so its difference from the gap at rest is noisy. A gap is at Γ. It passes over one filled level for every 20 anions, and up to as many empty ones that are spread over fewer than ten atoms. The optical permittivity is from r²SCAN in VASP.", "check_against_measurements": {"summary": "Barriers for holes were compared with 18 photoemission values from three groups, mostly of simple oxides on GaN. A change of insulator within one group's values was 0.63 eV off, against 1.03 eV for predicting no change, but among the metal oxides alone it was hardly better than predicting no change. Barriers for electrons failed the same check (1.6 eV off, no better than no change), and oxynitrides, the interface's own dipole and the other properties are unchecked.", "properties": {"barrier for holes": {"bar": "missed, with an error in a change of 0.63 eV, where 0.5 was allowed and predicting no change gives 1.03", "least_change_taken_as_resolved": "0.65 eV"}}, "failed": {"barrier for electrons": "an error in a change of 1.63 eV, against a bar of 0.50 and 1.60 for predicting no change"}}, "known_limit": "Against 12 measured cases on GaN and SiC, ten of this method's conduction edges were within about 0.8 eV, as often high as low. MgO's was about 3 eV too low, and that of an oxide of Al and Ti 1.5 eV too high. So a change in the barrier for electrons between insulators was no better than predicting none.", "caveats": ["By our own rule, a cell is partly crystallised if its cations' strongest Bragg peak is over half a perfect crystal's. Glassy ones have 0.15 to 0.4 of it, and some lie between.", "The hybrid's gaps of these glasses can miss those of real films by about 2 eV either way. Silica's is 9.9 eV against a measured 8.9 (Afanas'ev and Stesmans, 2000), and MgO's barriers on GaN are 2.3 eV for holes and 0.1 for electrons, against a measured 1.2 and 2.8 (Supardan and colleagues, 2019)."], "quench_ps": 13.8, "partly_crystallised": false, "density_g_cm3": 6.676, "optical_permittivity_zz": 4.851, "gap_ev": {"r2scan": 3.075, "hse06": 3.978, "dielectric_dependent_pbe0": 4.358, "dielectric_dependent_pbe0_with_vibrations": 4.21}, "cations": {"Hf": {"anions_around": 5.81, "median_bond_angstrom": 2.108}, "Sc": {"anions_around": 5.571, "median_bond_angstrom": 2.126}}, "largest_force_left_ev_angstrom": 0.036, "structure_from_learned_potential": {"lattice_angstrom": [[11.203, 0.0, 0.0], [0.0, 11.203, 0.0], [0.0, 0.0, 11.203]], "sites_fractional": [["O", 0.5824, 0.7698, 0.5306], ["Sc", 0.0324, 0.9908, 0.5313], ["O", 0.9472, 0.7486, 0.0119], ["O", 0.7504, 0.8223, 0.3142], ["Hf", 0.8501, 0.6421, 0.8855], ["Hf", 0.0596, 0.617, 0.0674], ["Hf", 0.6082, 0.8989, 0.4068], ["Hf", 0.5942, 0.571, 0.9553], ["Hf", 0.9795, 0.2688, 0.6002], ["Hf", 0.2642, 0.7349, 0.5414], ["O", 0.7401, 0.6177, 0.1957], ["O", 0.828, 0.998, 0.959], ["O", 0.3496, 0.0138, 0.7098], ["O", 0.6558, 0.0779, 0.4215], ["O", 0.7867, 0.0467, 0.2064], ["O", 0.595, 0.9038, 0.0494], ["O", 0.277, 0.7764, 0.3686], ["Hf", 0.1145, 0.178, 0.8286], ["O", 0.3678, 0.5797, 0.5425], ["O", 0.1527, 0.6876, 0.8996], ["O", 0.8331, 0.8024, 0.7909], ["N", 0.1377, 0.8375, 0.626], ["O", 0.9923, 0.7109, 0.2496], ["Hf", 0.4425, 0.1352, 0.8282], ["O", 0.3391, 0.8313, 0.9306], ["N", 0.5919, 0.3239, 0.3737], ["O", 0.7682, 0.2355, 0.9344], ["O", 0.4529, 0.9695, 0.5016], ["N", 0.4936, 0.8483, 0.2723], ["N", 0.2081, 0.4769, 0.979], ["N", 0.0305, 0.3446, 0.763], ["O", 0.2117, 0.0574, 0.4297], ["Sc", 0.6232, 0.3511, 0.7246], ["Sc", 0.1454, 0.6379, 0.3146], ["Sc", 0.7308, 0.1241, 0.5785], ["Sc", 0.6883, 0.8926, 0.9007], ["O", 0.0677, 0.4836, 0.2086], ["N", 0.4376, 0.5602, 0.8579], ["O", 0.5337, 0.5681, 0.315], ["Sc", 0.9807, 0.9164, 0.9548], ["O", 0.0078, 0.001, 0.1148], ["Hf", 0.2441, 0.4221, 0.1632], ["Sc", 0.267, 0.1455, 0.5907], ["O", 0.2168, 0.2512, 0.2185], ["N", 0.0968, 0.1328, 0.6494], ["O", 0.2402, 0.4717, 0.7105], ["O", 0.5634, 0.9946, 0.8146], ["Sc", 0.2326, 0.8802, 0.7846], ["Hf", 0.3516, 0.3874, 0.8857], ["O", 0.5949, 0.454, 0.082], ["Sc", 0.6748, 0.4503, 0.247], ["Sc", 0.97, 0.3647, 0.3054], ["Hf", 0.748, 0.7845, 0.6297], ["N", 0.2836, 0.2328, 0.806], ["O", 0.978, 0.6156, 0.745], ["Sc", 0.3772, 0.1713, 0.1487], ["Sc", 0.4967, 0.197, 0.4649], ["O", 0.4441, 0.1151, 0.3124], ["Hf", 0.8754, 0.3603, 0.8642], ["N", 0.8035, 0.3236, 0.6536], ["N", 0.5922, 0.4864, 0.599], ["Sc", 0.4817, 0.4578, 0.4441], ["Sc", 0.8404, 0.6493, 0.333], ["O", 0.6817, 0.9537, 0.6107], ["N", 0.8274, 0.6414, 0.5402], ["N", 0.8274, 0.4605, 0.3635], ["Sc", 0.6203, 0.291, 0.0184], ["Hf", 0.869, 0.1513, 0.0777], ["O", 0.9043, 0.8632, 0.5586], ["O", 0.3909, 0.0793, 0.9853], ["Hf", 0.1061, 0.5087, 0.8226], ["O", 0.2856, 0.4959, 0.3332], ["O", 0.5694, 0.1909, 0.6404], ["Hf", 0.318, 0.6573, 0.976], ["Hf", 0.2296, 0.4444, 0.5298], ["Sc", 0.405, 0.6728, 0.2563], ["Hf", 0.0007, 0.7105, 0.5981], ["Hf", 0.7635, 0.4704, 0.5354], ["Hf", 0.3484, 0.9607, 0.3392], ["N", 0.3457, 0.3045, 0.5172], ["N", 0.7319, 0.4956, 0.851], ["N", 0.2728, 0.0038, 0.1821], ["Sc", 0.6385, 0.7659, 0.157], ["Hf", 0.5034, 0.9055, 0.6687], ["O", 0.7043, 0.7145, 0.9785], ["N", 0.125, 0.6182, 0.5007], ["Sc", 0.4181, 0.9213, 0.0617], ["N", 0.9591, 0.5057, 0.957], ["N", 0.2408, 0.6426, 0.1467], ["O", 0.5574, 0.1661, 0.1188], ["O", 0.373, 0.7753, 0.6846], ["Hf", 0.1208, 0.0889, 0.2469], ["O", 0.76, 0.2881, 0.1644], ["O", 0.0159, 0.9763, 0.3503], ["O", 0.3768, 0.3418, 0.0685], ["O", 0.982, 0.2099, 0.2208], ["Sc", 0.8994, 0.914, 0.2411], ["O", 0.6026, 0.7619, 0.7535], ["O", 0.1153, 0.9927, 0.8645], ["Sc", 0.492, 0.623, 0.6811], ["Sc", 0.6576, 0.1693, 0.2618], ["O", 0.4803, 0.6812, 0.0834], ["O", 0.899, 0.1251, 0.5229], ["O", 0.0667, 0.3585, 0.4705], ["O", 0.9942, 0.2206, 0.9609], ["N", 0.5164, 0.2996, 0.864]]}, "structure_after_r2scan": {"lattice_angstrom": [[11.346, -0.011, 0.046], [-0.011, 11.038, -0.211], [0.046, -0.211, 11.281]], "sites_fractional": [["O", 0.5817, 0.7689, 0.523], ["Sc", 0.0342, 0.9843, 0.5332], ["O", 0.9374, 0.7524, 0.0154], ["O", 0.7538, 0.826, 0.3154], ["Hf", 0.8476, 0.6392, 0.8854], ["Hf", 0.0552, 0.6265, 0.0708], ["Hf", 0.6125, 0.8993, 0.4068], ["Hf", 0.5929, 0.5637, 0.9575], ["Hf", 0.9763, 0.2675, 0.6015], ["Hf", 0.2625, 0.7356, 0.5417], ["O", 0.7347, 0.6217, 0.1954], ["O", 0.835, 0.9912, 0.9562], ["O", 0.3521, 0.0173, 0.7051], ["O", 0.6582, 0.0817, 0.4203], ["O", 0.7872, 0.0405, 0.2024], ["O", 0.5954, 0.9063, 0.0426], ["O", 0.2821, 0.7814, 0.3731], ["Hf", 0.1163, 0.1826, 0.8292], ["O", 0.364, 0.5799, 0.5447], ["O", 0.1457, 0.6894, 0.9149], ["O", 0.8265, 0.7933, 0.7851], ["N", 0.1363, 0.8345, 0.634], ["O", 0.9915, 0.7165, 0.2463], ["Hf", 0.4466, 0.1372, 0.8228], ["O", 0.3362, 0.8326, 0.9305], ["N", 0.6087, 0.3346, 0.3885], ["O", 0.7704, 0.2221, 0.9362], ["O", 0.4572, 0.9761, 0.4996], ["N", 0.4984, 0.8524, 0.2698], ["N", 0.2093, 0.4761, 0.9779], ["N", 0.0158, 0.3402, 0.7708], ["O", 0.2132, 0.0552, 0.4298], ["Sc", 0.6299, 0.3567, 0.7286], ["Sc", 0.1463, 0.6488, 0.3122], ["Sc", 0.7322, 0.1255, 0.577], ["Sc", 0.6879, 0.8899, 0.8946], ["O", 0.0677, 0.4894, 0.2076], ["N", 0.4357, 0.5578, 0.8608], ["O", 0.5291, 0.5648, 0.3139], ["Sc", 0.987, 0.9128, 0.9516], ["O", 0.0127, 0.9963, 0.1146], ["Hf", 0.2384, 0.4265, 0.1628], ["Sc", 0.268, 0.1479, 0.5887], ["O", 0.2098, 0.2548, 0.2186], ["N", 0.1012, 0.1358, 0.6503], ["O", 0.2126, 0.4818, 0.6904], ["O", 0.5649, 0.9945, 0.8114], ["Sc", 0.2392, 0.8899, 0.783], ["Hf", 0.3575, 0.3847, 0.9013], ["O", 0.5953, 0.4476, 0.081], ["Sc", 0.6735, 0.4538, 0.2426], ["Sc", 0.977, 0.3678, 0.3043], ["Hf", 0.7452, 0.7756, 0.6225], ["N", 0.2844, 0.2388, 0.8076], ["O", 0.9804, 0.6139, 0.7508], ["Sc", 0.3762, 0.1754, 0.1555], ["Sc", 0.5026, 0.2031, 0.4719], ["O", 0.4418, 0.1257, 0.319], ["Hf", 0.8814, 0.3563, 0.8907], ["N", 0.795, 0.318, 0.6257], ["N", 0.5876, 0.4881, 0.6052], ["Sc", 0.4797, 0.4639, 0.4477], ["Sc", 0.8409, 0.6492, 0.3324], ["O", 0.6847, 0.9505, 0.6028], ["N", 0.8261, 0.6294, 0.5351], ["N", 0.8312, 0.461, 0.3475], ["Sc", 0.6231, 0.279, 0.0196], ["Hf", 0.8708, 0.1443, 0.0793], ["O", 0.9071, 0.8534, 0.5581], ["O", 0.3955, 0.0864, 0.9817], ["Hf", 0.1043, 0.5052, 0.8246], ["O", 0.2812, 0.4983, 0.332], ["O", 0.5677, 0.1876, 0.6468], ["Hf", 0.3153, 0.6602, 0.9798], ["Hf", 0.2248, 0.4443, 0.5149], ["Sc", 0.4079, 0.6755, 0.2545], ["Hf", 0.9983, 0.7025, 0.6011], ["Hf", 0.747, 0.453, 0.5138], ["Hf", 0.3534, 0.9661, 0.3403], ["N", 0.3478, 0.3068, 0.5141], ["N", 0.7354, 0.4854, 0.8566], ["N", 0.2791, 0.0065, 0.1826], ["Sc", 0.6386, 0.7726, 0.1527], ["Hf", 0.5066, 0.9062, 0.6617], ["O", 0.6999, 0.7113, 0.9734], ["N", 0.1229, 0.6217, 0.4913], ["Sc", 0.421, 0.9291, 0.0566], ["N", 0.9584, 0.5096, 0.9651], ["N", 0.2442, 0.6476, 0.1499], ["O", 0.5543, 0.1663, 0.129], ["O", 0.3731, 0.7799, 0.6824], ["Hf", 0.1217, 0.0866, 0.2472], ["O", 0.7583, 0.2827, 0.16], ["O", 0.0175, 0.9745, 0.3495], ["O", 0.3759, 0.3447, 0.0773], ["O", 0.979, 0.2047, 0.2263], ["Sc", 0.9043, 0.9081, 0.2384], ["O", 0.6003, 0.762, 0.7463], ["O", 0.1179, 0.9991, 0.8653], ["Sc", 0.4829, 0.6216, 0.6884], ["Sc", 0.6629, 0.1691, 0.2632], ["O", 0.4814, 0.6797, 0.0824], ["O", 0.9024, 0.1118, 0.5363], ["O", 0.063, 0.353, 0.4715], ["O", 0.9974, 0.2235, 0.9718], ["N", 0.5213, 0.3008, 0.8686]]}, "run_times": ["r²SCAN and HSE06 on the channel's crystal in our DFT code (4 atoms): 11 s on 16 vCPUs (Intel Xeon).", "melt, quench and vibrations of the glass with PET-MAD, 6 runs (106 atoms): 1,974 to 2,204 s each on 4 vCPUs (AMD EPYC).", "r²SCAN relaxation of the glass in our DFT code, 6 runs (106 atoms): 288 to 618 s each on 16 vCPUs (Intel Xeon).", "levels of the glass in our DFT code, once with HSE06 and twice with dielectric-dependent PBE0, 6 runs (106 atoms): 526 to 1,512 s each on 16 vCPUs (Intel Xeon).", "melt and quench of the insulator on the channel with PET-MAD, 10 runs (287 atoms): 548 to 1,653 s each on 16 vCPUs (AMD EPYC, Intel Xeon).", "r²SCAN relaxation of the stack in our DFT code, 10 runs (377 atoms): 414 to 1,389 s each on 16 vCPUs (Intel Xeon)."]}